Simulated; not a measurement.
{"formula": "SrNb5Se8", "space_group": "C2/m", "property": "magnetic ground state among collinear orders", "method": {"name": "r²SCAN", "program": "dft", "known_error": "On metals with no moment on V to Ni or in an f shell in our tests, it told rightly whether a magnet has a net moment or is an antiferromagnet in 4 of 7, gave moments to 7 of 18 that have no magnetic order, and made weak magnets' moments several times too large. Its competing phases and elements may have used one too. Put on one zero, their energies agreed within 0.13 meV per atom in nine of ten, but about one magnetic run in fifty ended in another state."}, "notes": ["The moments are spins alone, and a site's is that within a sphere whose radius is about 0.4 of its atom's shortest bond.", "A label such as Nb1 counts that element's sites, in the structure's order."], "caution": "Some of these results are doubtful; see the notes after them.", "values": {"magnetic_order": "antiferromagnetic", "kind_of_order_is_decided_in_this_method": false, "net_moment_μB_per_formula_unit": 0.0, "site_moments_μB": {"Nb1": [0.09, -0.09], "Nb2": [0.18, -0.18], "Nb3": [0.06, -0.06]}, "list_of_orders": [{"order": "the ground state's order (spins opposed in all of the Nb1–Nb2 pairs at 3.15 Å, none of the Nb2–Nb2 pairs at 3.54 Å and none of the Nb1–Nb2 pairs at 9.11 Å)", "energy_meV_per_magnetic_atom": -0.4}, {"order": "parallel spins on Nb2 with Nb1 opposed", "energy_meV_per_magnetic_atom": 0}, {"order": "spins opposed in all of the Nb1–Nb2 pairs at 3.15 Å, half of the Nb2–Nb2 pairs at 3.54 Å and all of the Nb1–Nb2 pairs at 9.11 Å", "energy_meV_per_magnetic_atom": 1.5}]}, "structure": {"cell": {"a": 18.331, "b": 3.543, "c": 9.366, "beta": 104.69}, "sites": [["Sr", "2a", 0, 0, 0], ["Nb", "2d", 0, 0.5, 0.5], ["Nb", "4i", 0.1403, 0, 0.486], ["Nb", "4i", 0.2125, 0, 0.8773], ["Se", "4i", 0.0744, 0, 0.689], ["Se", "4i", 0.2603, 0, 0.3408], ["Se", "4i", 0.3544, 0, 0.9988], ["Se", "4i", 0.4223, 0, 0.7045]], "relaxed_in": "r²SCAN", "starting_structure": "a calculated one from the Materials Project"}, "ground_state": {"method": "r²SCAN", "program": "dft", "energy_above_hull_meV_per_atom": 110}, "notes_on_the_results": {"notes": ["By their coarse meshes of k-points, the list's energies can be several meV off.", "The magnetic order is undecided, since the lowest states are too close to rank with confidence. One of them has a net moment of 0.5 μB per formula unit, and the values are for another. Spins are opposed in all of the Nb1–Nb2 pairs at 3.15 Å and in none of the Nb1–Nb1 pairs at 3.54 Å. DFT often gives a metal weak moments that the real one lacks, so this one's may not be real.", "This is the lowest state found from 15 collinear starts. The list's distances and energies, per magnetic atom, are from rougher runs with fewer k-points, on the structure relaxed from parallel spins. With the full k-points, and relaxed only where that promised a gain, this state lies 0.3 meV per magnetic atom below the state whose large Nb spins are parallel. Relaxing this order promised next to no gain, so its structure is the one to which the parallel start relaxed. The list leaves out further states, from +1.5 up. The atoms that count as magnetic here are 3/5 of the Nb."]}}